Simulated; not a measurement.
{"fragment": "H2", "formula": "H2", "covered_by": "H*, 20 in the cell, or 12.7 a nm²", "face": "IrSi(011)", "about": "Part of a network of reactions for the thermal atomic layer deposition of IrSi on itself. The slab was cut from the crystal at rev-vdW-DF2's lattice (a = 5.556, b = 3.295, c = 6.265 Å), and is 7.4 Å thick, with its lowest 50% of atoms held and Si outermost. In rev-vdW-DF2 it had the lowest surface energy, by only 1 to 3%, of 38 endings of 9 low-index faces that aren't polar, each in its smallest cell, at chemical potentials midway between those of the film's equilibria with its two neighbouring solids. In rev-vdW-DF2's tests of this slab with Cl, CO and an adatom, a finer k-mesh than the energies' moved an energy of adsorption by up to 0.03 eV (1.6%), and more held layers by 0.07 eV (4.1%), where the percentages are of those energies' mean size.", "method": "Plane-wave PAW DFT in our DFT code. rev-vdW-DF2 made the structures and vibrations, from starts that learned potentials proposed, and r²SCAN+rVV10, optB88-vdW and RPBE are single points on those structures. optB88-vdW is close kin to rev-vdW-DF2, so their agreement shows little. RPBE has no dispersion, so it binds large fragments too weakly, to the slab and to each other. A star marks what is adsorbed. Energies are electronic, with no zero-point energy unless they say so. PET-MAD ran with D3 dispersion. The slab is Ir48Si48, with its lowest 48 atoms held, in a cell of 1.57 nm² by 25 Å, with a dipole correction. Its k-mesh is 2×2 shifted for structures and 2×2 shifted for energies, which are extrapolated from a Gaussian smearing of 0.2 eV. Each energy had a search for lower electronic states. rev-vdW-DF2's also tested for a magnet, and the other methods have spin only where it found one. In a bond or a structure the slab's atoms are marked (s) and the layer's (l), and z is from the slab's highest atom under the layer alone. Atoms count as bonded within 1.22 times the sum of their covalent radii plus 0.1 Å, and hollows of different stacking aren't told apart. Wavenumbers are with the slab held still, so by the reduced mass the stretch of a bond to one of its atoms is too low, by up to about half where that atom is much the lighter. The layer is held still too, so the stretch of a heavy atom's bond to one of its light atoms can be several times too low. The layer's copies are spectators, and whatever the equation names is added to them. Every structure has that same count, which stay whole on the slab but are arranged anew, and its energy is taken against the layer alone, as its own search arranged it, which needn't be the lowest way. What is added can squeeze the spectators into the rest of a small cell, which can cost more than on a wide face at this coverage. Only a metal atom that is added, bare or in a complex, may bond to spectators, and not if one of its ligands is their like. Any other bond to one counts as another species, and so as another step. Whether such a layer would form, or last at a process's temperature, isn't tested here.", "the_layer_alone_in_rev-vdW-DF2": {"copies_by_their_bonds": {"H to 1 Ir": 12, "H to 1 Si": 8}}, "known_errors": ["Against 9 binding energies of H, O and small molecules on Ru, Rh and Ir, derived from measurements, the mean absolute error was 0.33 eV (29% of the mean size) in rev-vdW-DF2, 0.49 (43%) in r²SCAN+rVV10, 0.33 (29%) in optB88-vdW and 0.29 (25%) in RPBE. In rev-vdW-DF2, all of them were too strong. RPBE's error is mostly that of NH₃ and two alkanes, which it binds too weakly or not at all. In rev-vdW-DF2, 7 differences between them of over 0.2 eV (0.61 on average) were 25% off, and 100% had the right sign. So rev-vdW-DF2 missed our pass mark (0.2 eV and 25%, with differences under 50% off and 85% right in sign). Trends between faces are barely tested. No measured case had a halogen, a precursor or a large ligand, or was on Mo or a compound.", "That check is of clean faces. Among spectators only two values were checked, water's binding among O on Ru and CO's barrier to burning among O on Rh (with 0.44 of a layer, against the measured 0.5), and the mean absolute error was 0.18 eV (20% of the mean size) in rev-vdW-DF2, 0.33 (37%) in r²SCAN+rVV10, 0.18 (21%) in optB88-vdW and 0.27 (30%) in RPBE. These are too few for a pass.", "A lower arrangement may exist. A fragment that is no step's reactant has seldom had such a start.", "Of 161 random states and tops on covered faces, a search twice as long from another seed found one lower by over 0.1 eV for 29 (18%), by 1.12 eV at most, and only a higher one for 25. It found one for 1 of the 2 that had none.", "In 14 random cases with no spin in the narrower cells, VASP's r²SCAN+rVV10 gave the saddles' heights over their two ends within 0.008 eV of this program's on average (1.0% of their mean size), and 0.04 eV at worst."], "search": "The learned potential PET-MAD relaxed 56 starts, and then 32 changes to the lowest. The starts brought the free molecule down onto the layer or into a hole in it, or took its poses from the clean face, so a lower form may lie behind a barrier. Some were set aside, as it left the surface (10 starts). Another learned potential relaxed the lowest again. DFT relaxed 5 of the proposed structures.", "reaction": "H2(g) → H2*", "its_energy_eV": {"covered": {"rev-vdW-DF2": -0.07, "r²SCAN+rVV10": -0.06, "optB88-vdW": -0.09, "RPBE": 0.03, "range": "0.12 eV, of values near zero (0.03 eV without RPBE)", "signs": "too near zero to tell"}, "clean": {"rev-vdW-DF2": -0.06, "r²SCAN+rVV10": -0.07, "optB88-vdW": -0.07, "RPBE": 0.02}}, "rise_from_the_clean_face_eV": {"rev-vdW-DF2": -0.01, "r²SCAN+rVV10": 0.01, "optB88-vdW": -0.02, "RPBE": 0.01, "range": "0.03 eV, of values near zero (0.03 eV without RPBE)", "signs": "too near zero to tell"}, "in_rev-vdW-DF2": {"bonded": "it lies clear of the slab", "bonded_on_the_clean_face": "no bond to the slab", "bonds_to_the_slab_Å": "none, and the nearest contact is 3.39 Å", "own_bonds_Å": {"H1–H2": 0.75}, "bader_charge_e": -0.01, "bader_charges_e": {"H1": -0.01, "H2": -0.0}, "work_function_eV": {"the_layer_alone": 5.0, "with_it": 4.99}, "wavenumbers_cm-1": "48 77 126 143 151 4261", "to_the_nearest_spectators_Å": ["H1–H(l) 2.68", "H1–H(l) 2.96", "H1–H(l) 3.05"], "structure_Å": "H1 0.00 0.00 2.31; H2 -0.44 -0.18 2.90; H(l) -0.81 1.84 0.54; H(l) 1.70 -2.27 1.46; H(l) -0.80 -2.32 0.50"}, "run_times": ["a search for a fragment's layers with the learned potential PET-MAD (133 atoms): 2,887 s on 16 vCPUs (AMD EPYC).", "anneals by molecular dynamics, and relaxations with a learned potential, and not DFT (116 atoms): 111 s on one shared H100.", "relaxations with a learned potential, and not DFT, 2 runs (116 to 118 atoms): 1 s each on one shared H100.", "rev-vdW-DF2 relaxation of a slab in our DFT code, 9 runs (116 to 118 atoms): 100 to 697 s each on 16 vCPUs (AMD EPYC, Intel Xeon).", "rev-vdW-DF2 single point on a slab in our DFT code, with a search for lower electronic states, 4 runs (116 to 118 atoms): 48 to 498 s each on 16 vCPUs (AMD EPYC, Intel Xeon).", "a search for a fragment's poses with the learned potential PET-MAD (98 atoms): 167 s on 16 vCPUs (AMD EPYC).", "a search for a fragment's poses among spectators with the learned potential PET-MAD (118 atoms): 306 s on 16 vCPUs (Intel Xeon).", "r²SCAN+rVV10 single point on a slab in our DFT code, with a search for lower electronic states, 2 runs (116 to 118 atoms): 143 to 289 s each on 16 vCPUs (AMD EPYC, Intel Xeon).", "optB88-vdW single point on a slab in our DFT code, with a search for lower electronic states, 2 runs (116 to 118 atoms): 43 to 52 s each on 16 vCPUs (AMD EPYC).", "RPBE single point on a slab in our DFT code, with a search for lower electronic states, 2 runs (116 to 118 atoms): 24 to 40 s each on 16 vCPUs (AMD EPYC).", "rev-vdW-DF2 force constants of an adsorbate by finite differences in our DFT code (118 atoms): 240 s on 16 vCPUs (AMD EPYC)."]}